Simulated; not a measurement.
{"formula": "ScGe", "space_group": "Cmcm", "property": "surface energy and work function", "of": {"face": "(0 0 1)", "termination": "ScGe, with ScGe at 1.88 Å beneath it as cut"}, "method": {"name": "r²SCAN on a slab", "program": "dft", "known_error": "In our r²SCAN tests, work functions were 0.2 eV too low on average and up to 0.7 (37 faces of 16 crystals), and five elements' mean surface energies within 21% of measurement; compounds' are untested."}, "notes": ["The surface stress is rough: in our test on one face of a metal, it went from 0.8 to 1.9 N/m with the mesh and the thickness.", "The slab is bare and stoichiometric. A learned potential (PET-OMat) chose its cut and starting positions, from which r²SCAN relaxed it. A reconstruction may have been missed, and no other thickness was tried."], "structure": {"cell": {"a": 4.013, "b": 10.085, "c": 3.767}, "sites": [["Sc", "4c", 0, 0.1364, 0.25], ["Ge", "4c", 0, 0.4102, 0.25]], "relaxed_in": "r²SCAN", "starting_structure": "a calculated one from the Materials Project", "slab": {"atoms": 16, "thickness_A": 15.1, "surface_cell": {"a": 4.01, "b": 5.43, "gamma": 68.3}}}, "values": {"surface_energy_J_per_m2": 1.26, "work_function_eV": 3.7, "tensile_surface_stress_averaged_over_directions_N_per_m": 2.4, "outer_atoms_move_out_from_slab_middle_A": {"Sc": -0.03, "Ge": 0.17}}, "ground_state": {"method": "r²SCAN", "program": "dft", "energy_above_hull_meV_per_atom": 0, "magnetic_order": "none"}, "notes_on_the_results": {"notes": ["The cut breaks 19.8 Sc–Ge (2.79 Å), 14.8 Sc–Sc (3.33 to 3.58 Å) and 4.9 Ge–Ge (2.61 Å) bonds per nm², for the two new faces together."]}, "run_times": {"this_property": ["The learned potential PET-OMat, screening and relaxations of candidate slabs, 3 runs (at most 112 atoms): from 20 s (1 face) to 62 s (13 faces) on 16 vCPUs (AMD EPYC), summing to 1.8 min.", "r²SCAN relaxation in a fixed cell, 3 runs (cell with vacuum): from 32 s (12 atoms, 90 k-points, 3 steps) to 2.0 min (24 atoms, 49 k-points, 4 steps) on 16 vCPUs (AMD EPYC), summing to 3.5 min.", "r²SCAN single point, 3 runs (cell with vacuum): from 19 s (12 atoms, 210 k-points) to 53 s (24 atoms, 100 k-points) on 16 vCPUs (AMD EPYC), summing to 99 s.", "r²SCAN single point, 3 runs (4 atoms): from 23 s (2,730 k-points) to 42 s (2,500 k-points) on 4 vCPUs, summing to 1.7 min.", "Together these used 1.9 vCPU-hours.", "These runs were for 3 cuts of its faces together."]}}